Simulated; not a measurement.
{"formula": "Sr2InAl", "space_group": "Amm2", "property": "electric field gradients and quadrupole couplings", "method": {"name": "r²SCAN", "program": "dft", "known_error": "In our tests on 74 crystals, 83 quadrupole couplings of various elements lay typically 10% from the measured ones, and within 25% four times in five, though small ones can be far off."}, "notes": ["The gradients are for atoms at rest. Vzz is the tensor's principal value of largest size. A coupling is the size of eQVzz/h, for the isotope's tabulated quadrupole moment Q (Stone, IAEA, INDC(NDS)-0833, 2021). A site's number counts its element's sites in the structure's order.", "Spin–orbit coupling is left out, which can move the gradients at and beside In. In our tests it moved some heavy elements' by next to nothing, and Bi's in Bi₂Se₃ by over half."], "caution": "Some of these results are doubtful; see the notes after them.", "structure": {"cell": {"a": 4.781, "b": 4.518, "c": 12.694}, "sites": [["Sr", "2a", 0, 0, 0], ["Sr", "2b", 0.5, 0, 0.293], ["In", "2a", 0, 0, 0.7107], ["Al", "2b", 0.5, 0, 0.5818]], "relaxed_in": "r²SCAN", "starting_structure": "a calculated one from the Alexandria database"}, "values": {"sites": {"Sr1": {"Vzz_1e21_V_per_m2": 2.12, "asymmetry": 0.22, "isotope": "87Sr", "quadrupole_coupling_size_MHz": 15.6, "highest_NQR_line_MHz": 2.59}, "Sr2": {"Vzz_1e21_V_per_m2": 1.92, "asymmetry": 0.23, "isotope": "87Sr", "quadrupole_coupling_size_MHz": 14.2, "highest_NQR_line_MHz": 2.35}, "In": {"Vzz_1e21_V_per_m2": 12.5, "asymmetry": 0.03, "isotope": "115In", "quadrupole_coupling_size_MHz": 233, "highest_NQR_line_MHz": 38.9}, "Al": {"Vzz_1e21_V_per_m2": 2.12, "asymmetry": 0.15, "Vzz_axis": "along b", "isotope": "27Al", "quadrupole_coupling_size_MHz": 7.5, "highest_NQR_line_MHz": 2.24}}}, "ground_state": {"method": "r²SCAN", "program": "dft", "energy_above_hull_meV_per_atom": 48, "magnetic_order": "none"}, "notes_on_the_results": {"notes": ["By Löwdin's projections, Al's p orbital along the axis of Vzz holds 0.72 electrons, and the two across it 0.80 each on average. These counts move charge from anions to cations, so they compare only between sites with like neighbours, and to about 0.03 electron. In our tests an imbalance of under 0.2 electron followed the gradient poorly.", "At Sr1, Sr2 and In, a coarser mesh of k-points may change the gradient by up to a quarter, or by 0.04 × 10²¹ V/m² where it is small."]}, "run_times": {"this_property": ["r²SCAN single point with electric field gradients, 2 runs (4 atoms): 19 s (2,880 k-points) and 35 s (7,344 k-points) on 16 vCPUs (AMD EPYC).", "r²SCAN single point (4 atoms, 1,512 k-points): 39 s on 4 vCPUs (AMD EPYC).", "Together these used 17 vCPU-minutes."]}}